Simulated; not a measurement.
{"formula": "Y4CTe2Se", "space_group": "P2/m", "property": "plasma frequency and Fermi velocity", "method": {"name": "r²SCAN", "program": "The DFT code and BoltzTraP2 26.3.1", "known_error": "In our tests on 28 metals, its plasma frequencies missed the measured ones by 13% in the median and were mostly too high, most of all in the magnets Fe and FeSn, at 1.7 and 2.6 times the measured."}, "notes": ["BoltzTraP2 interpolated the bands from 288 irreducible k-points. The sums over the Fermi surface are at 300 K, without spin–orbit coupling. The plasma frequency is Drude's, unscreened. All electrons are taken to have one mean free path λ, which isn't calculated. Correlations that make electrons heavier are left out."], "values": {"plasma_frequency_eV": 2.58, "rms_fermi_velocity_1e5_m_per_s": 4.3, "resistivity_times_mean_free_path_1e-16_ohm_m2": 33.8, "lowest_plasma_frequency_eV": 2.03, "highest_plasma_frequency_eV": 2.85, "resistivity_times_mean_free_path_along_best_axis_1e-16_ohm_m2": 28.1, "resistivity_times_mean_free_path_along_worst_axis_1e-16_ohm_m2": 50.5}, "structure": {"cell": {"a": 7.086, "b": 4.004, "c": 7.328, "beta": 108.3}, "sites": [["Y", "2m", 0.2282, 0, 0.7975], ["Y", "2n", 0.204, 0.5, 0.1954], ["C", "1a", 0, 0, 0], ["Te", "1f", 0, 0.5, 0.5], ["Te", "1g", 0.5, 0, 0.5], ["Se", "1e", 0.5, 0.5, 0]], "relaxed_in": "r²SCAN", "starting_structure": "a calculated one from the Alexandria database"}, "ground_state": {"method": "r²SCAN", "program": "dft", "energy_above_hull_meV_per_atom": 14, "magnetic_order": "none"}, "notes_on_the_results": {"notes": ["The plasma frequency is 2.85 eV at 6° from the normal to the bc plane, 2.78 along b and 2.03 at 6° from c, with a root mean square of 2.58. On their own k-mesh, these sums have 0.34 states per eV and atom at the Fermi level.", "The resistivity times λ is 28.1 × 10⁻¹⁶ Ω m² at 2° from the normal to the bc plane, 29.9 along b and 50.5 at 2° from c, with a harmonic mean of 33.8."]}, "run_times": {"this_property": ["r²SCAN single point with band energies, 3 runs (8 atoms, 240 k-points): from 9 s (bands at 113 k-points) to 11 s (bands at 320 k-points) on 16 vCPUs (AMD EPYC), summing to 30 s.", "BoltzTraP2, band interpolation and Boltzmann transport, 2 runs (8 atoms, 2 bands): 2 s (113 irreducible k-points) and 2 s (288 irreducible k-points) on 4 vCPUs (AMD EPYC).", "Together these used 8.3 vCPU-minutes."]}}